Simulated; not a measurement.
{"formula": "HfZnAl", "space_group": "Imma", "property": "magnetic moments under pressure", "method": {"name": "r²SCAN, from cells of slightly less and more volume with the shape and atoms relaxed, at 0 K", "program": "dft", "known_error": "In our tests of r²SCAN on three strongly magnetic metals, the net moment's fall with pressure was within 12% of the measured one in two of them, but three times too small in YFe₂, and in 29 crystals whose d ln m/d ln V was 1 or more, another meta-GGA found no magnetic order in half, and typically differed by a factor of two in the rest."}, "notes": ["The values leave out spin–orbit coupling."], "caution": "The crystal's structure or ground state is in some doubt; see the notes after the results.", "values": {"log_moment_slope_with_log_volume": 3.08, "hydrostatic_bulk_modulus_GPa": 125}, "structure": {"cell": {"a": 5.152, "b": 5.255, "c": 7.328}, "sites": [["Hf", "4e", 0, 0.25, 0.6268], ["Zn", "4c", 0.25, 0.25, 0.25], ["Al", "4a", 0, 0, 0]], "relaxed_in": "r²SCAN", "starting_structure": "a calculated one from the Materials Project"}, "ground_state": {"method": "r²SCAN", "program": "dft", "energy_above_hull_meV_per_atom": 0, "magnetic_order": "antiferromagnetic", "kind_of_order_is_decided_in_this_method": false}, "notes_on_the_results": {"notes": ["With 2% less and more volume (steps of 0.02 in ln V), and the shape and atoms relaxed, in the same magnetic order, the pressure changes by +2.61 and −2.40 GPa, which is a bulk modulus of 125 GPa. Each 1% of volume changes a by 0.30%, b by 0.36% and c by 0.34%.", "The integral of the spin density's size, which is 0.13 μB per atom, changes by −6.29% when squeezed and by +6.02% when stretched, so d ln m/d ln V is 3.08.", "The remaining notes are on the crystal's structure and ground state.", "The magnetic order is undecided, since the lowest states are too close to rank with confidence. Only some starts reach its moments, and DFT often gives such a metal moments that the real one lacks, so this one's may not be real."]}, "run_times": {"this_property": ["r²SCAN relaxation in a fixed cell, 7 runs (12 atoms, 500 k-points, spin-polarised): from 30 s (1 step) to 59 s (2 steps) on 16 vCPUs (AMD EPYC), summing to 5.1 min."]}}